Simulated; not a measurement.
{"series": "Monolayers with Ge on the site of an anion", "what_changes": "the host", "about": "These values are gathered from the members' own records, and the series may have further members that aren't given here. A pair of members is compared in the methods that have both. The methods disagree on it if two put it in opposite orders, each by more than any stated margin, and it's otherwise too close to tell if one is within that margin. Signs are counted likewise. A percentage is null where the mean size is within the margin. Agreement between methods doesn't show that they're right.", "quantities": [{"quantity": "the neutral defect's formation energy, with every element from its own phase, in eV", "methods_and_checks": ["Plane-wave DFT, of single defects or pairs in free-standing monolayers, in cells of 72 to 252 sites at Γ, with no spin–orbit coupling. Each charge's lowest shape and spin was searched for, and charged cells are corrected to a lone defect. HSE06, r²SCAN+rVV10 and rev-vdW-DF2 are relaxed on their own lattices. The screened hybrid, whose exact exchange follows the sheet's screening, is a single point on HSE06's structure. X_Y is X on a site of Y, v a vacancy, ad an adatom and i an interstitial. The levels missed their lab check, by about 15% of the gap against 12 that were measured on substrates, and ordered those no better than chance. HSE06's type of doping was right in 24 of 26 cases. No formation energy was checked against a measurement."], "members": [{"member": "Ge_S in MoS₂", "HSE06": 3.36, "r²SCAN+rVV10": 3.45, "rev-vdW-DF2": 3.17}, {"member": "Ge_S in WS₂", "HSE06": 3.78, "r²SCAN+rVV10": 3.8, "rev-vdW-DF2": 3.5}, {"member": "Ge_Se in WSe₂", "HSE06": 3.35, "r²SCAN+rVV10": 3.3, "rev-vdW-DF2": 3.04}, {"member": "Ge_Se in MoSe₂", "HSE06": 3.0, "r²SCAN+rVV10": 3.0, "rev-vdW-DF2": 2.75}, {"member": "Ge_Te in MoTe₂", "HSE06": 1.66, "r²SCAN+rVV10": 1.64, "rev-vdW-DF2": 1.47}, {"member": "Ge_N in h-BN", "note": "The defect bends or strains the whole cell, so its energies depend on the cell's size, and a substrate would change them.", "HSE06": 7.95, "r²SCAN+rVV10": 7.94, "rev-vdW-DF2": 7.61}, {"member": "Ge_Se in InSe", "HSE06": 2.92, "r²SCAN+rVV10": 2.98, "rev-vdW-DF2": 2.56}, {"member": "Ge_S in HfS₂", "HSE06": 4.79, "r²SCAN+rVV10": 4.77, "rev-vdW-DF2": 4.36}, {"member": "Ge_S in ZrS₂", "note": "A carrier spreads over the cell, so this value depends on the cell's size. In r²SCAN+rVV10 it moves by +0.17 eV from Γ to the zone's boundary.", "HSE06": 4.43, "r²SCAN+rVV10": 4.28, "rev-vdW-DF2": 3.46}, {"member": "Ge_Se in HfSe₂", "note": "At the charge 0, r²SCAN+rVV10 has another shape or spin than HSE06, and rev-vdW-DF2 starts from that.", "HSE06": 4.35, "r²SCAN+rVV10": 4.25, "rev-vdW-DF2": 3.72}, {"member": "Ge_Se in ZrSe₂", "note": "A carrier spreads over the cell, so this value depends on the cell's size. In r²SCAN+rVV10 it moves by +0.26 eV from Γ to the zone's boundary.", "HSE06": 3.98, "r²SCAN+rVV10": 3.84, "rev-vdW-DF2": 2.93}, {"member": "Ge_Se in PtSe₂", "HSE06": 1.28, "r²SCAN+rVV10": 1.3, "rev-vdW-DF2": 1.04}, {"member": "Ge_S in PtS₂", "HSE06": 1.72, "r²SCAN+rVV10": 1.76, "rev-vdW-DF2": 1.51}, {"member": "Ge_S in SnS₂", "note": "At the charge 0 the same atoms were 0.8 eV lower as another defect, in HSE06, which isn't counted.", "HSE06": 3.0}, {"member": "Ge_Se in SnSe₂", "note": "At the charge 0 the same atoms were 0.6 eV lower as another defect, in HSE06, which isn't counted.", "HSE06": 2.08, "r²SCAN+rVV10": 2.48, "rev-vdW-DF2": 1.47}, {"member": "Ge_Se in PdSe₂", "HSE06": 0.74, "r²SCAN+rVV10": 0.74, "rev-vdW-DF2": 0.55}, {"member": "Ge_Se in GaSe", "HSE06": 2.8, "r²SCAN+rVV10": 2.9, "rev-vdW-DF2": 2.46}, {"member": "Ge_S in GaS", "note": "At the charge 0, r²SCAN+rVV10 has another shape or spin than HSE06, and rev-vdW-DF2 starts from that.", "HSE06": 3.32, "r²SCAN+rVV10": 3.45, "rev-vdW-DF2": 3.1}, {"member": "Ge_Te in GaTe", "HSE06": 2.0, "r²SCAN+rVV10": 2.03, "rev-vdW-DF2": 1.67}, {"member": "Ge_O in SnO", "note": "At the charge 0, r²SCAN+rVV10 has another shape or spin than HSE06, and rev-vdW-DF2 starts from that. The defect bends or strains the whole cell, so its energies depend on the cell's size, and a substrate would change them.", "HSE06": 5.28, "r²SCAN+rVV10": 5.76, "rev-vdW-DF2": 5.24}, {"member": "Ge_S in SnS", "note": "At the charge 0, r²SCAN+rVV10 has another shape or spin than HSE06, and rev-vdW-DF2 starts from that.", "HSE06": 2.74, "r²SCAN+rVV10": 2.85, "rev-vdW-DF2": 2.55}, {"member": "Ge_Se in SnSe", "note": "At the charge 0, r²SCAN+rVV10 has another shape or spin than HSE06, and rev-vdW-DF2 starts from that.", "HSE06": 2.59, "r²SCAN+rVV10": 2.57, "rev-vdW-DF2": 2.27}, {"member": "Ge_S in GeS", "note": "At the charge 0 the same atoms were 0.4 eV lower as another defect, in HSE06, which isn't counted.", "HSE06": 2.47, "r²SCAN+rVV10": 2.5, "rev-vdW-DF2": 2.29}, {"member": "Ge_Se in GeSe", "note": "At the charge 0 the same atoms were 0.3 eV lower as another defect, in HSE06, which isn't counted.", "HSE06": 2.23, "r²SCAN+rVV10": 2.18, "rev-vdW-DF2": 2.08}, {"member": "Ge_S in MoSSe", "HSE06": 3.44, "r²SCAN+rVV10": 3.47, "rev-vdW-DF2": 3.25}, {"member": "Ge_Se in MoSSe", "HSE06": 3.0, "r²SCAN+rVV10": 3.03, "rev-vdW-DF2": 2.72}, {"member": "Ge_S in WSSe", "HSE06": 3.85, "r²SCAN+rVV10": 3.87, "rev-vdW-DF2": 3.56}, {"member": "Ge_Se in WSSe", "HSE06": 3.29, "r²SCAN+rVV10": 3.25, "rev-vdW-DF2": 2.93}, {"member": "Ge_Te in WTe₂", "HSE06": 1.6, "r²SCAN+rVV10": 1.58, "rev-vdW-DF2": 1.41}, {"member": "Ge_S in PdS₂", "HSE06": 0.82, "r²SCAN+rVV10": 0.87, "rev-vdW-DF2": 0.72}], "agreement": {"margin": 0.1, "all methods": {"on_each_member's_sign": {"agree": 29, "disagree": 0}, "on_each_pair's_order": {"agree": 367, "disagree": 8, "too_close_to_tell": 31}}, "r²SCAN+rVV10 against HSE06": {"on_each_member's_sign": {"agree": 29, "disagree": 0}, "on_each_pair's_order": {"agree": 379, "disagree": 1, "too_close_to_tell": 26}, "mean_difference": 0.0352, "mean_absolute_difference_as_percent_of_the_mean_size": 2.5, "mean_absolute_difference_in_changes_between_members_as_percent_of_their_mean_size": 7.7}, "rev-vdW-DF2 against HSE06": {"on_each_member's_sign": {"agree": 29, "disagree": 0}, "on_each_pair's_order": {"agree": 372, "disagree": 6, "too_close_to_tell": 28}, "mean_difference": -0.325, "mean_absolute_difference_as_percent_of_the_mean_size": 10.6, "mean_absolute_difference_in_changes_between_members_as_percent_of_their_mean_size": 13.8}}}, {"quantity": "the (+1/0) level, in eV above the middle of each method's own gap"}, {"quantity": "the (0/-1) level, in eV above the middle of each method's own gap"}]}